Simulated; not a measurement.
{"formula": "Gd5YN6", "space_group": "C2/m", "property": "electric field gradients and quadrupole couplings", "method": {"name": "r²SCAN", "program": "dft", "known_error": "In our tests on 74 crystals, none a known magnet or with a U, 83 quadrupole couplings lay typically 10% from the measured ones, but small ones can be far off, and in four salts with nearly degenerate d orbitals Fe's Mössbauer splittings were mostly 1.6 to 3 times too large."}, "notes": ["The gradients are for atoms at rest. Vzz is the tensor's principal value of largest size. A coupling is the size of eQVzz/h, for the isotope's tabulated quadrupole moment Q (Stone, IAEA, INDC(NDS)-0833, 2021). A site's number counts its element's sites in the structure's order.", "Spin–orbit coupling is left out, which can move the gradients at and beside Gd. In our tests it moved some heavy elements' by next to nothing, and Bi's in Bi₂Se₃ by over half.", "The gradient at Gd1, Gd2 and Gd3 is less sure than the known error says: in our tests on three metals, Gd's was 0.4 to 1.6 times the measured one.", "The gradients are those of the magnetic state, whose order, uneven filling of the orbitals or slight distortion can give a site a gradient or an asymmetry that the structure's symmetry forbids. Where it makes a site's atoms differ, the largest is given. An NQR line leaves out the hyperfine field of that order, which would split it.", "The remaining notes are on the crystal's structure and ground state.", "r²SCAN can choose the wrong magnetic order in a metal."], "caution": "The crystal's structure or ground state is in some doubt; see the notes after the results.", "values": {"sites": {"Gd1": {"Vzz_1e21_V_per_m2": 1.97, "asymmetry": 0.72, "isotope": "155Gd", "quadrupole_coupling_size_MHz": 60.6, "highest_NQR_line_MHz": 32.8}, "Gd2": {"Vzz_1e21_V_per_m2": -1.13, "asymmetry": 0.24, "isotope": "155Gd", "quadrupole_coupling_size_MHz": 34.7, "highest_NQR_line_MHz": 17.5}, "Gd3": {"Vzz_1e21_V_per_m2": 0.62, "asymmetry": 0.06, "isotope": "155Gd", "quadrupole_coupling_size_MHz": 19.1, "highest_NQR_line_MHz": 9.57}, "Y": {"Vzz_1e21_V_per_m2": -0.08, "asymmetry": 0.48}, "N1": {"Vzz_1e21_V_per_m2": 0.24, "asymmetry": 0.25, "Vzz_axis": "along its bonds to Gd and Y", "isotope": "14N", "quadrupole_coupling_size_MHz": 0.12, "highest_NQR_line_MHz": 0.098}, "N2": {"Vzz_1e21_V_per_m2": 0.25, "asymmetry": 0.14, "Vzz_axis": "along its bonds to Gd and Y", "isotope": "14N", "quadrupole_coupling_size_MHz": 0.124, "highest_NQR_line_MHz": 0.097}}}, "structure": {"cell": {"a": 6.077, "b": 10.525, "c": 6.076, "beta": 109.47}, "sites": [["Gd", "2a", 0, 0, 0], ["Gd", "4g", 0, 0.3336, 0], ["Gd", "4h", 0, 0.1667, 0.5], ["Y", "2d", 0, 0.5, 0.5], ["N", "4i", 0.2519, 0, 0.7489], ["N", "8j", 0.2485, 0.3345, 0.7488]], "relaxed_in": "r²SCAN", "starting_structure": "a guess, made by putting other elements into another crystal's structure, and relaxing or resizing it with learned potentials"}, "ground_state": {"method": "r²SCAN", "program": "dft", "energy_above_hull_meV_per_atom": 2, "magnetic_order": "ferromagnetic"}, "notes_on_the_results": {"notes": ["By Löwdin's projections, N1's p orbital along the axis of Vzz holds 1.41 electrons, and the two across it 1.41 each on average; N2's p orbital along the axis of Vzz holds 1.41 electrons, and the two across it 1.41 each on average. These counts move charge from anions to cations, so they compare only between sites with like neighbours, and to about 0.03 electron. In our tests an imbalance of under 0.2 electron followed the gradient poorly.", "At Gd1, Gd2, Gd3 and Y, a coarser mesh of k-points may change the gradient by up to a quarter, or by 0.04 × 10²¹ V/m² where it is small.", "The remaining notes are on the crystal's structure and ground state.", "The gap depends on the magnetic order: on the k-points of the final runs in r²SCAN, an order with opposed spins at +4.9 meV per Gd has a gap of about 0.4 eV, where the given order has none.", "The ground state's bands, in r²SCAN, touch or overlap only slightly, and that functional can close a real gap."]}, "run_times": {"this_property": ["r²SCAN single point with electric field gradients, 2 runs (12 atoms, spin-polarised): 99 s (8×8×8 k-mesh) and 2.9 min (972 k-points) on 16 vCPUs (Intel Xeon).", "r²SCAN single point (12 atoms, 8×8×8 k-mesh, spin-polarised): 85 s on 16 vCPUs (Intel Xeon).", "Together these used 95 vCPU-minutes."]}}